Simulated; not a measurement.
{"formula": "TmAsSe", "space_group": "Pnma", "property": "Bader charges", "method": {"name": "r²SCAN, with Bader's analysis of the density", "program": "our DFT code", "known_error": "In our tests on ten compounds of lanthanides with 4f in the core, our DFT code's charge on the lanthanide was 0.03 to 0.08 e higher than VASP's, and no other element's differed by more."}, "notes": ["A Bader charge is not an oxidation state: in a salt it's usually smaller, and in an alloy it also counts how the atoms share the space.", "Our own script averages the atoms' charges, and gives any maximum of the density on a bond between two like atoms of a non-metal or metalloid to those atoms.", "Electrons between the atoms, as in an electride, count as an atom's unless the density has a maximum there.", "The remaining notes are on the crystal's structure and ground state.", "Tm is calculated as trivalent, with its 4f electrons held in the core, so their moment and levels are left out. Its PAW file is pslibrary's, regenerated with an added f projector that was set by agreement with VASP.", "Tm's empty 4f level may really lie below the conduction band, and narrow the gap."], "caution": "The crystal's structure or ground state is in some doubt; see the notes after the results.", "structure": {"cell": {"a": 17.257, "b": 3.85, "c": 3.88}, "sites": [["Tm", "4c", 0.1397, 0.25, 0.2358], ["As", "4c", 0.0015, 0.25, 0.7168], ["Se", "4c", 0.3124, 0.25, 0.2381]], "relaxed_in": "r²SCAN", "starting_structure": "a calculated one from the Materials Project"}, "values": {"mean_charges_e": {"Tm": 1.83, "As": -0.57, "Se": -1.26}, "mean_basin_volumes_Å3": {"Tm": 14.6, "As": 22.6, "Se": 27.2}}, "ground_state": {"method": "r²SCAN", "program": "our DFT code", "energy_above_hull_meV_per_atom": 0, "magnetic_order_without_4f_moments": "none"}, "notes_on_the_results": {"notes": ["The remaining notes are on the crystal's structure and ground state.", "The ground state's bands, in r²SCAN, touch or overlap only slightly, and that functional can close a real gap."]}, "run_times": {"this_property": ["Our DFT code, r²SCAN single point with Bader charges (12 atoms, 160 k-points): 29 s on 4 vCPUs (AMD EPYC)."]}}